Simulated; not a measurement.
{"formula": "K2AgMgBr5", "space_group": "Cmc2_1", "property": "electric field gradients and quadrupole couplings", "method": {"name": "r²SCAN+rVV10", "program": "dft", "known_error": "In our tests on 74 crystals, 83 quadrupole couplings of various elements lay typically 10% from the measured ones, and within 25% four times in five, though small ones can be far off."}, "notes": ["The gradients are for atoms at rest. Vzz is the tensor's principal value of largest size. A coupling is the size of eQVzz/h, for the isotope's tabulated quadrupole moment Q (Stone, IAEA, INDC(NDS)-0833, 2021). A site's number counts its element's sites in the structure's order.", "The remaining notes are on the crystal's structure and ground state.", "r²SCAN+rVV10 puts Cu's and Ag's filled d levels too high, so such a compound's gap is typically 1 to 2 eV too narrow, and can close."], "caution": "Some of these results are doubtful; see the notes after them.", "values": {"sites": {"K1": {"Vzz_1e21_V_per_m2": 0.62, "asymmetry": 0.45, "isotope": "39K", "quadrupole_coupling_size_MHz": 0.899, "highest_NQR_line_MHz": 0.464}, "K2": {"Vzz_1e21_V_per_m2": 0.97, "asymmetry": 0.49, "isotope": "39K", "quadrupole_coupling_size_MHz": 1.41, "highest_NQR_line_MHz": 0.732}, "Ag": {"Vzz_1e21_V_per_m2": 4.87, "asymmetry": 0.68}, "Mg": {"Vzz_1e21_V_per_m2": -0.25, "asymmetry": 0.27, "isotope": "25Mg", "quadrupole_coupling_size_MHz": 1.22, "highest_NQR_line_MHz": 0.362}, "Br1": {"Vzz_1e21_V_per_m2": -16.3, "asymmetry": 0.59, "Vzz_axis": "at 88° to its shortest bond (to Mg)", "isotope": "79Br", "quadrupole_coupling_size_MHz": 122, "highest_NQR_line_MHz": 64.4}, "Br2": {"Vzz_1e21_V_per_m2": -5.67, "asymmetry": 0.83, "Vzz_axis": "at 63° to its shortest bond (to Mg)", "isotope": "79Br", "quadrupole_coupling_size_MHz": 42.4, "highest_NQR_line_MHz": 23.5}, "Br3": {"Vzz_1e21_V_per_m2": -9.93, "asymmetry": 0.31, "Vzz_axis": "at 79° to its shortest bond (to Mg)", "isotope": "79Br", "quadrupole_coupling_size_MHz": 74.1, "highest_NQR_line_MHz": 37.7}, "Br4": {"Vzz_1e21_V_per_m2": 13.4, "asymmetry": 0.16, "Vzz_axis": "towards a neighbouring Ag", "isotope": "79Br", "quadrupole_coupling_size_MHz": 100, "highest_NQR_line_MHz": 50.3}, "Br5": {"Vzz_1e21_V_per_m2": 10.4, "asymmetry": 0.19, "Vzz_axis": "towards a neighbouring Mg", "isotope": "79Br", "quadrupole_coupling_size_MHz": 77.5, "highest_NQR_line_MHz": 39.0}}}, "structure": {"cell": {"a": 4.337, "b": 19.261, "c": 12.506}, "sites": [["K", "4a", 0, 0.1075, 0], ["K", "4a", 0, 0.1287, 0.3746], ["Ag", "4a", 0, 0.2307, 0.7059], ["Mg", "4a", 0, 0.4081, 0.1589], ["Br", "4a", 0, 0.0388, 0.7339], ["Br", "4a", 0, 0.3153, 0.3315], ["Br", "4a", 0, 0.2951, 0.0464], ["Br", "4a", 0, 0.3664, 0.6883], ["Br", "4a", 0, 0.4794, 0.9838]], "relaxed_in": "r²SCAN+rVV10", "starting_structure": "a calculated one from the Alexandria database"}, "ground_state": {"method": "r²SCAN+rVV10", "program": "dft", "energy_above_hull_meV_per_atom": 31, "magnetic_order": "none"}, "notes_on_the_results": {"notes": ["By Löwdin's projections, Br1's p orbital along the axis of Vzz holds 1.96 electrons, and the two across it 1.87 each on average; Br4's p orbital along the axis of Vzz holds 1.84 electrons, and the two across it 1.94 each on average; Br5's p orbital along the axis of Vzz holds 1.88 electrons, and the two across it 1.94 each on average. These counts move charge from anions to cations, so they compare only between sites with like neighbours, and to about 0.03 electron. In our tests an imbalance of under 0.2 electron followed the gradient poorly.", "Where the asymmetry is near 1, Vzz's sign and axis say little.", "The remaining notes are on the crystal's structure and ground state.", "The crystal's relaxation moved far from the starting structure."]}, "run_times": {"this_property": ["r²SCAN+rVV10 single point with electric field gradients (18 atoms, 80 k-points): 21 s on 16 vCPUs (Intel Xeon).", "r²SCAN+rVV10 single point (18 atoms, 80 k-points): 22 s on 16 vCPUs (Intel Xeon).", "Together these used 11 vCPU-minutes."]}}